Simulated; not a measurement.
{"formula": "C5H12ClGaO", "space_group": "P2_1/c", "property": "effective masses", "method": {"name": "r²SCAN+rVV10 without spin–orbit coupling or phonons, as the bare bands' conductivity masses, averaged over each edge's carriers at 300 K", "program": "The DFT code and BoltzTraP2 26.3.1", "known_error": "We have no test on crystals of molecules, whose masses depend strongly on the functional, and whose real carriers often hop as small polarons."}, "notes": ["A carrier's mass is the harmonic mean over directions.", "The distance to the next band is the least at one k-point, among the states within 0.1 eV of the edge.", "Values are capped at 50 mₑ. A heavier mass is only rough, and the interpolation's noise can make it far too light.", "The remaining notes are on the crystal's structure and ground state.", "In a crystal of molecules, the gap in r²SCAN+rVV10 was typically 35 to 45% narrower than by G₀W₀ in our tests."], "structure": {"cell": {"a": 7.034, "b": 14.919, "c": 9.546, "beta": 125.2}, "sites": [["Ga", "4e", 0.1275, 0.0335, 0.1771], ["H", "4e", 0.0218, 0.2272, 0.1178], ["H", "4e", 0.0507, 0.0979, 0.3854], ["H", "4e", 0.0567, 0.2341, 0.9488], ["H", "4e", 0.125, -0.0024, 0.7192], ["H", "4e", 0.1745, 0.5104, 0.9504], ["H", "4e", 0.1692, 0.7047, 0.0624], ["H", "4e", 0.2403, 0.6631, 0.8391], ["H", "4e", 0.3194, 0.6422, 0.4252], ["H", "4e", 0.4712, 0.7198, 0.8523], ["H", "4e", 0.4766, 0.6017, 0.8675], ["H", "4e", 0.4785, 0.2053, 0.8903], ["H", "4e", 0.4839, 0.0865, 0.8784], ["C", "4e", 0.0484, 0.0305, 0.3402], ["C", "4e", 0.0717, 0.7325, 0.5215], ["C", "4e", 0.2367, 0.6538, 0.6111], ["C", "4e", 0.363, 0.6597, 0.8041], ["C", "4e", 0.4088, 0.6464, 0.5638], ["O", "4e", 0.0943, 0.573, 0.5534], ["Cl", "4e", 0.4582, 0.0954, 0.2539]], "relaxed_in": "r²SCAN+rVV10", "starting_structure": "a measured one from the Crystallography Open Database"}, "values": {"electron_mass_mₑ": 0.56, "electron_masses_by_direction_mₑ": {"at 13° from a": 0.51, "across that direction": 0.59}, "electron_density_of_states_mass_mₑ": 0.56, "effective_density_of_conduction_states_at_300_K_per_cm3": 1e+19, "conduction_bottom_at": "Γ", "distance_to_the_next_conduction_band_eV": 0.41, "hole_mass_mₑ": 2.0, "hole_masses_by_direction_mₑ": {"at 14° from c": 0.81, "at 14° from the normal to the bc plane": 4.2, "along b": "over 50"}, "hole_density_of_states_mass_mₑ": 3.9, "effective_density_of_valence_states_at_300_K_per_cm3": 1.9e+20, "valence_top_at": "Γ", "distance_to_the_next_valence_band_eV": 0.0}, "ground_state": {"method": "r²SCAN+rVV10", "program": "dft", "energy_above_hull_meV_per_atom": 65, "magnetic_order": "none"}, "notes_on_the_results": {"notes": ["Holes, whose edge lies at Γ: 0.81 mₑ at 14° from c, 4.22 at 14° from the normal to the bc plane and 72 along b, with a harmonic mean of 2.01. Their density-of-states mass, with all bands and valleys, is 3.90 mₑ. At the edge's own wavevector, the next band lies 0.01 eV lower. Among the states within 0.1 eV of the edge, that vertical distance falls to zero."]}, "run_times": {"this_property": ["r²SCAN+rVV10 single point with band energies, 6 runs (80 atoms, 12 k-points): from 39 s (bands at 256 k-points) to 2.0 min (bands at 169 k-points) on 16 vCPUs, summing to 7.9 min.", "BoltzTraP2, band interpolation and Boltzmann transport (80 atoms, 7 bands, 496 irreducible k-points): 13 s on 4 vCPUs (AMD EPYC).", "Together these used 2.1 vCPU-hours."]}}